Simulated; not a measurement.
{"formula": "CeEuCoH6", "space_group": "F-43m", "property": "Mössbauer parameters", "of": {"nucleus": "151Eu"}, "method": {"name": "r²SCAN", "program": "dft", "known_error": "These runs use the DFT code's usual PAW data, as the ground state did."}, "notes": ["The parameters are for atoms at rest. Velocities are for the γ ray of 21.54 keV. The coupling is eQVzz, for the ground level's tabulated quadrupole moment Q of +903 mb (Stone, IAEA, INDC(NDS)-0833, 2021).", "The isomer shift is against EuF₃, from the density at the nucleus by a straight line that is fitted to the measured shifts of 26 sites. It spreads the shifts of Eu(II) about half as widely again as they are measured. For Eu(III) it has held only in oxides and a fluoride. Beside Cl and Br, r²SCAN left that ion partly divalent, and its shift 4 mm/s too low. We haven't compared this nucleus's calculated couplings with measured ones.", "Spin–orbit coupling is left out, which can move the gradients at and beside Ce and Eu. In our tests it moved some heavy elements' by next to nothing, and Bi's in Bi₂Se₃ by over half.", "The gradients are those of the magnetic state, whose order, uneven filling of the orbitals or slight distortion can give a site a gradient or an asymmetry that the structure's symmetry forbids.", "The remaining notes are on the crystal's structure and ground state.", "r²SCAN leaves the 4f electron of trivalent Ce at the Fermi level, which can make an insulator a metal. A partly filled 4f shell has several states in r²SCAN, and a calculation can end in one that is up to 0.1 eV per atom above the lowest. r²SCAN can make the volume of a compound of divalent Eu 5% too small.", "r²SCAN puts europium's filled 4f states too high, so the real gap may be much wider than r²SCAN's.", "r²SCAN can choose the wrong magnetic order, or give one to a crystal that really has none.", "r²SCAN puts the magnetic metals Cr, Fe and Co too low in energy beside many of their compounds, so this crystal's energy above the hull may be too high."], "caution": "The crystal's structure or ground state is in some doubt; see the notes after the results.", "values": {"sites": {"Eu": {"isomer_shift_mm_per_s": -10.2, "quadrupole_coupling_mm_per_s": -0.5, "Vzz_1e21_V_per_m2": -0.4, "asymmetry": 0, "Vzz_axis": "along ⟨111⟩"}}}, "structure": {"cell": {"a": 7.24}, "sites": [["Ce", "4a", 0, 0, 0], ["Eu", "4b", 0.5, 0.5, 0.5], ["Co", "4c", 0.25, 0.25, 0.25], ["H", "24g", 0.017, 0.25, 0.25]], "relaxed_in": "r²SCAN", "starting_structure": "a calculated one, made by putting other elements into a structure from the Materials Project or the Crystallography Open Database and relaxing it with the learned potential PET-OMat"}, "ground_state": {"method": "r²SCAN", "program": "dft", "energy_above_hull_meV_per_atom": 17, "magnetic_order": "antiferromagnetic", "kind_of_order_is_decided_in_this_method": false}, "notes_on_the_results": {"notes": ["No hyperfine field is given, since in our tests at Eu and Gd its contact part was 3 to 8 times the whole measured field.", "The structure's symmetry would allow no gradient at Eu, but the magnetic order, or a distortion too slight to be shown, breaks that symmetry.", "The remaining notes are on the crystal's structure and ground state.", "The magnetic order is undecided, since the lowest states are too close to rank with confidence.", "In its magnetic order, a distortion strains the crystal by up to 0.5% and shifts atoms by up to 0.03 Å, which is averaged out in the structure that is given."]}, "run_times": {"this_property": ["r²SCAN single point with electric field gradients (18 atoms, 1,323 k-points, spin-polarised): 3.5 min on 4 vCPUs (Intel Xeon).", "r²SCAN single point with electric field gradients on a coarser k-mesh as a check (18 atoms, 500 k-points, spin-polarised): 86 s on 4 vCPUs (Intel Xeon).", "Together these used 20 vCPU-minutes."]}}